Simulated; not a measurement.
{"formula": "VMo5Rh6", "space_group": "Immm", "property": "orbital make-up of the electronic states", "method": {"name": "r²SCAN, with Löwdin's projections of the states", "program": "our DFT code", "known_error": "In our tests on 61 crystals, our DFT code and VASP agreed within 0.05 eV on a centre and 1 point on a share nine times in ten, but another choice of orbitals often changes a share by 10 to 60% of itself, and typically moves a centre by 0.1 eV, or by 0.3 for an early metal's d and 0.7 for a metal's p."}, "notes": ["Our DFT code projects the states on free atoms' orbitals, made orthogonal by Löwdin's method, and our own script averages over energy, so counts and shares are approximate.", "A shell's centre is the mean energy of the middle 80% of its filled states, over all its element's atoms, and its marks are the means around their 10% and 90% points. Its count includes its share of the bonds, so a formally empty shell has one too.", "Energies are from the Fermi level, and states are counted down to −12 eV, or −17 for V 3d and Mo 4d. A shell may have gaps between its marks, so its centre is a mean and needn't be a level. Weight in a distant band can pull a mark far out, and the centre too.", "Densities of states are of both spins, and are converged to about 5%, except beside narrow peaks and in dips. Those at the Fermi level are averaged over about 0.1 eV, so beside a steep edge they take in its tail.", "The rest of the states lies in shells that aren't named, such as most elements' outer s, or in no orbital, as between the atoms. Most metals' empty p shells aren't projected on, so their neighbours' counts and shares take in part of that weight."], "values": {"filled_shells": {"V 3d": {"electrons_per_atom": 3.8, "centre_eV": -1.85, "lower_mark_eV": -4.6, "upper_mark_eV": -0.3}, "Mo 4d": {"electrons_per_atom": 5.1, "centre_eV": -2.79, "lower_mark_eV": -5.2, "upper_mark_eV": -0.6}, "Rh 4d": {"electrons_per_atom": 8.2, "centre_eV": -3.2, "lower_mark_eV": -5.2, "upper_mark_eV": -1.1}}, "states_at_the_fermi_level_per_eV_per_atom": 0.6, "mean_states_per_eV_per_atom_in_ranges_from_the_fermi_level": {"−1.5 to 0 eV": 1.05, "−0.3 to 0 eV": 0.69, "0 to 0.3 eV": 0.52, "0 to 1.5 eV": 0.91}, "shares_at_the_fermi_level_percent": {"Mo 4d": 46, "Rh 4d": 30, "V 3d": 13, "the rest": 10}, "states_at_the_fermi_level_per_eV_per_atom_of_its_element": {"V 3d": 0.96, "Mo 4d": 0.66, "Rh 4d": 0.36}}, "structure": {"cell": {"a": 3.85, "b": 7.724, "c": 11.553}, "sites": [["V", "2a", 0, 0, 0], ["Mo", "2d", 0.5, 0, 0.5], ["Mo", "4i", 0, 0, 0.3326], ["Mo", "4j", 0.5, 0, 0.166], ["Rh", "4h", 0, 0.2535, 0.5], ["Rh", "8l", 0, 0.2485, 0.1662]], "relaxed_in": "r²SCAN", "starting_structure": "a calculated one from the Alexandria database"}, "ground_state": {"method": "r²SCAN", "program": "our DFT code", "energy_above_hull_meV_per_atom": 20, "magnetic_order": "none"}, "notes_on_the_results": {"notes": ["Within 1.5 eV of the Fermi level the density of states, per eV and atom and averaged over about 0.1 eV, is highest (1.45) at the lower end of that range. Within 1.5 eV of the Fermi level it is lowest (0.51) at +0.25 eV."]}, "run_times": {"this_property": ["Our DFT code, r²SCAN single point with density of states (12 atoms, 10×10×10 k-mesh, 19×19×19 k-mesh for the density of states): 92 s on 16 vCPUs (AMD EPYC)."]}}